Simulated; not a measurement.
{"property": "capture of carriers at a defect's level", "host": "monoclinic HfO₂", "formula": "HfO2", "space_group": "P2_1/c", "defect": "an interstitial H next to an interstitial N", "symbol": "H_i–N_i", "level": "(+2/+1)", "method": "Every value is calculated by DFT, and not measured, in our plane-wave PAW DFT code. Each is under its method's name: the screened hybrid HSE06; DD-r²SCAN, which is r²SCAN with a share of 1/ε∞ = 0.22 of unscreened exact exchange; the middle-range hybrid HISS; or plain r²SCAN, whose gap is too narrow. The cell has 144 sites, on r²SCAN's lattice, with one mean-value k-point and smooth cutoffs centred on 510 eV (HSE06 and HISS) and 540 eV (DD-r²SCAN and r²SCAN). Each charge's start came from a search of many sites, shapes and spins in r²SCAN and HSE06, on an earlier build. HSE06 relaxed those starts. To find two states that a downhill path joins, one charge's structure is then given the other charge and relaxed. Each method relaxed both states at those spins, and followed each along the line through the minima, with closed shells kept unpolarised. Lower electronic states were searched for at both minima's structures, and not at the other points. The points take a looser SCF tolerance than the default, which moved a test's energy by under 0.2 meV. Where the carrier leaves its orbital on the defect, the difference of the two curves is extended as a straight line. Levels have Kumagai and Oba's correction (Phys. Rev. B 89, 195205), and count from that method's own band edges. The ions beyond the cell are added, as a second vibration that a point charge displaces, to the relaxation energies, Huang–Rhys factors, light, barriers and cross-sections. Cross-sections follow Alkauskas, Yan and Van de Walle (Phys. Rev. B 90, 075202), on each method's anharmonic curves. All take HSE06's electron–phonon coupling with the bands within 26 meV of the edge, uncorrected for the cell's charge, and a point charge's Sommerfeld factor at HSE06's harmonic mean mass. That analysis is by our own code. There is no spin–orbit coupling, dispersion term, vibrational entropy or narrowing of the gap by vibrations.", "lab_check": {"result": "This kind missed most of the marks that were set before it was compared with measurements. Only its levels passed. The figures are HSE06's, mostly for Si, Ge and GaN, and no gate oxide or silicon nitride was checked.", "levels": "Passed in HSE06 and DD-r²SCAN, and missed in the other two. 55 of 57 were found, and missed by 0.13 eV on average (10% of the gap), and by up to 0.67. DD-r²SCAN's missed by 0.13, HISS's by 0.18 and r²SCAN's by 0.28. Differences within a host missed by 0.14 eV, which is 90% of their mean size, though those over 0.2 eV had the right sign in 93% of pairs. The only three in oxides (Ga₂O₃ and ZnO) were all about 0.4 eV too shallow (34 to 71% of their depth). HSE06's gaps of GaN and AlN are 8% too narrow, and the other hybrids' 5 to 16% too wide. Oxides' gaps may be further off.", "relaxation_energies": "Missed. 20 were too large by 0.17 eV on average (53% of the measured mean), as an offset and not a factor, and the other hybrids' were larger still. In GaN about 0.07 eV of that comes from how the measured ones are defined. Changes within a host were good to 28%, and those over 0.1 eV had the right sign in 96% of pairs. Ten phonon energies were 37% too low, largely as they leave out the ions beyond the cell.", "light": "Missed. All 16 energies were too low, by 0.45 eV on average (17%; DD-r²SCAN's missed by 12% and HISS's by 11%) and by up to 1.3 in ZnO, though changes over 0.2 eV within a host all had the right sign. Ten widths in GaN were within 11% on average, but their order was unreliable.", "cross_sections": "Missed badly. 30 of 44 got a value. The 16 that release under three times their relaxation energy were off by a median factor of 10, and by up to 10⁵. The other 14 were off by a median factor of about 6,000, and by up to 10¹⁰ or more, nearly all too low, as were all 7 at attractive centres.", "barriers": "Missed. The cross-sections' own had a value for only 11, which missed by 0.02 eV on average, or as much as their size. Of the 16 classical barriers on the curves, 8 were under 0.1 eV, and the rest were 0.12 to 2.3 eV. So a high barrier or a small cross-section here doesn't show that the real capture is slow."}, "known_error": "A random sample, of 69 levels of 25 defects, was repeated in HSE06 in a cell about twice as large, at one k-point. In gaps over 2 eV the levels moved by 0.3% of the gap on average, the relaxation energies by 1.5% of their mean and the barriers by 5% of theirs. In narrower gaps those were 1.3%, 7% and 27%, the last mostly in a few cases. Cross-sections typically moved under twofold, but at worst by over 10⁵ (in Ge). By the later, fuller set of those repeats, about one in nine distances between the minima, and one in seven Huang–Rhys factors, moved by 10% or more. Searching 26 crossings in all coordinates changed their barriers by about 20% of their mean, and lowered 5 by over 0.1 eV. In a small cell, VASP's HSE06 repeated 172 sums of the two relaxation energies to 0.3% of their mean in the wider gaps, and to 0.5% in the narrower. In one more it ended in another electronic state, and was 55% higher. A barrier that rests on an extended curve is rough. Searching 61 defects again, with three times the random moves, found a lower state at 7 of their 183 stable charges (4%).", "definitions": "Q is the mass-weighted distance along the straight line from the higher charge's minimum (x = 0) to the lower's (x = 1). A charge's relaxation energy is its energy at the other's structure above its own minimum. Its phonon energy is from the cell's curvature along Q about that minimum, and its Huang–Rhys factor counts the phonons in its relaxation. A barrier on the curves is the least classical energy at which the two states meet, with the carrier at its band's edge. Tunnelling or a crossing off the line can make a real activation energy far lower, and a repulsive centre's field adds to it. Marcus's is (released − λ)²/4λ, for the mean relaxation energy λ, where the two are within twofold. A capture is inverted if it releases more than the final charge's relaxation energy. Light's energies are vertical ones, between the level and that band's edge. They're given where they lie in the gap and both charges keep the carrier on the defect, and don't show that it glows. A width is at half height, for a Gaussian. It takes one vibration along the line for all those in the cell, and so is narrower than they would give wherever soft and stiff ones both take part. A cross-section is for direct capture by many phonons alone, into one final structure, and is the coefficient over √(3kT/m), with the density-of-states mass. It leaves out capture through excited or hydrogen-like states, other vibrations, Auger capture and light, so a real one can be far larger. The carrier is taken to be in its band, though many oxides trap holes by themselves. A host's atom between the sites, with an empty site beside it, has sometimes just swung aside by about 1 Å, with its bonds whole. A small v is a vacancy.", "notes_with_values_in_HSE06_unless_they_name_another_method": ["In this host HSE06 traps a hole with no defect, about 0.11 eV from its band's edge. So a defect binds one only by as much as its level is deeper than that.", "Some of these results are doubtful; see the notes after them."], "band_gap_eV": {"HSE06": 5.72, "DD-r²SCAN": 6.58, "HISS": 6.58, "r²SCAN": 4.59}, "level_above_valence_band_eV": {"HSE06": 5.03, "DD-r²SCAN": 5.53, "HISS": 5.76, "r²SCAN": 1.41}, "distance_between_the_minima_u½Å": {"HSE06": 2.59, "DD-r²SCAN": 2.69, "HISS": 2.67, "r²SCAN": 6.13}, "longest_move_of_an_atom_Å": {"HSE06": 0.18, "DD-r²SCAN": 0.19, "HISS": 0.18, "r²SCAN": 1.34}, "part_of_each_relaxation_energy_from_ions_beyond_the_cell_eV": 0.28, "states": [{"charge": 2, "net_spin_μB": 0, "structure_in_HSE06": "One N lies between the sites, with 1 H at 1.03 Å, 2 O at 1.41 Å and 3 Hf at 2.45 to 2.94 Å. One H lies between the sites, with 1 N at 1.03 Å and 5 O at 1.93 to 2.12 Å. Those two atoms are 1.03 Å apart.", "relaxation_energy_eV": {"HSE06": 1.13, "DD-r²SCAN": 1.2, "HISS": 1.23, "r²SCAN": 2.0}, "phonon_energy_meV": {"HSE06": 32, "DD-r²SCAN": 32, "HISS": 33, "r²SCAN": 71}, "Huang_Rhys_factor": {"HSE06": 30.0, "DD-r²SCAN": 32.0, "HISS": 32.0, "r²SCAN": 27.0}}, {"charge": 1, "net_spin_μB": 1, "structure_in_HSE06": "One N lies between the sites, with 1 H at 1.02 Å, 2 O at 1.41 to 1.42 Å and 3 Hf at 2.43 to 2.89 Å. One H lies between the sites, with 1 N at 1.02 Å and 5 O at 1.92 to 2.09 Å. Those two atoms are 1.02 Å apart.", "relaxation_is_a_rough_one_from_an_extended_curve_in": "HSE06, DD-r²SCAN, HISS and r²SCAN", "relaxation_energy_eV": {"HSE06": 0.9, "DD-r²SCAN": 1.0, "HISS": 1.03, "r²SCAN": 4.04}, "phonon_energy_meV": {"HSE06": 31, "DD-r²SCAN": 32, "HISS": 32, "r²SCAN": 65}, "Huang_Rhys_factor": {"HSE06": 23.0, "DD-r²SCAN": 26.0, "HISS": 27.0, "r²SCAN": 61.0}}], "electron_capture": {"reaction": "H_i–N_i(+2) + e⁻ → H_i–N_i(+1)", "centre": "attractive", "energy_released_eV": {"HSE06": 0.69, "DD-r²SCAN": 1.05, "HISS": 0.82, "r²SCAN": 3.17}, "barrier_rests_on_an_extended_curve_in": "HSE06, DD-r²SCAN, HISS and r²SCAN", "barrier_on_the_curves_eV": {"HSE06": 0.02, "DD-r²SCAN": 0.0, "HISS": 0.01}, "Marcus's_barrier_eV": {"HSE06": 0.03, "DD-r²SCAN": 0.0, "HISS": 0.02}, "absorbed_light_that_frees_the_carrier_eV": {"HSE06": 1.81, "DD-r²SCAN": 2.26, "HISS": 2.05}, "doubts_on_the_cross_section": "A value over 2.7e-14 cm² passes what s-wave scattering allows at 300 K, so it only shows that the capture is very fast.", "direct_multiphonon_cross_section_at_300_K_cm²": {"HSE06": 1.7e-13, "DD-r²SCAN": 3.2e-13, "HISS": 1.8e-13}, "its_range_among_the_hybrids_in_decades": 0.3, "in_HSE06": {"coupling_eV_per_u½Å": 0.027, "coupling_taken_at": "H_i–N_i(+1)", "Sommerfeld_factor_at_300_K": 21.0, "coefficient_at_300_K_cm³_per_s": 1.6e-06, "cross_section_cm²": {"150 K": 3.7e-13, "450 K": 1.1e-13}, "its_activation_energy_near_300_K_eV": -0.03}}, "hole_capture": {"reaction": "H_i–N_i(+1) + h⁺ → H_i–N_i(+2)", "centre": "repulsive", "energy_released_eV": {"HSE06": 5.03, "DD-r²SCAN": 5.53, "HISS": 5.76, "r²SCAN": 1.41}, "barrier_on_the_curves_eV": {"HSE06": "over 2.5", "DD-r²SCAN": "over 2.5", "HISS": "over 2.5"}, "Marcus's_barrier_eV": {"HSE06": "over 2.5", "DD-r²SCAN": "over 2.5", "HISS": "over 2.5"}, "emitted_light_eV": {"HSE06": 3.91, "DD-r²SCAN": 4.32, "HISS": 4.52}, "its_width_at_0_K_eV": {"HSE06": 0.54, "DD-r²SCAN": 0.55, "HISS": 0.56}, "doubts_on_the_cross_section": "In HSE06 the capture releases over three times its relaxation energy, where one vibration gives far too little, and other routes usually take over. The coupling along the line is very weak, as it is where symmetry forbids it, so other vibrations, or a band just past the edge, may carry the capture.", "direct_multiphonon_cross_section_at_300_K_cm²": {"HSE06": "under 1e-24", "DD-r²SCAN": "under 1e-24", "HISS": "under 1e-24"}, "in_HSE06": {"coupling_eV_per_u½Å": 0.0001, "coupling_taken_at": "H_i–N_i(+1)", "Sommerfeld_factor_at_300_K": 0.0014}}, "agreement_between_methods": {"the_level_lies": {"in the gap's upper half": "HSE06, DD-r²SCAN and HISS", "in the gap's lower half": "r²SCAN"}, "the_lower_barrier_on_the_curves_is": {"the electron's": "HSE06, DD-r²SCAN, HISS and r²SCAN"}, "the_electron's_capture_is": {"not inverted": "HSE06, HISS and r²SCAN", "inverted": "DD-r²SCAN"}, "the_hole's_capture_is": {"inverted": "HSE06, DD-r²SCAN and HISS", "not inverted": "r²SCAN"}, "range_of_λ_among_the_hybrids_as_percent_of_its_mean": 11}, "atoms_in_HSE06": {"orbital_that_takes_the_carrier": "By Löwdin's projections at x = 0.5 and one k-point, which can make like atoms differ, it has 37% on Hf1 (mostly d), 15% on Hf4 (mostly d) and 10% on Hf5 (mostly d), and 14% on the half of the atoms that is furthest from the defect.", "bonds_and_near_distances_that_change_most_Å_from_+2_to_+1": ["Hf1–Hf4 3.35 → 3.17", "Hf6–O9 2.259 → 2.128", "Hf1–O5 2.127 → 2.220", "O8–Hf1 2.046 → 2.133", "Hf1–O2 2.193 → 2.258", "Hf1–N1 2.448 → 2.509", "Hf3–O7 2.221 → 2.167"], "columns": "atom | place at x = 0, in Å from the defect's middle | move to x = 1, in Å | moments at x = 0 and 1, in μB | Bader charges likewise", "nearest_atoms": ["H1 | 0.35 -0.19 0.33 | 0.00 -0.04 0.00 | 0.00 0.00 | 0.43 0.43", "N1 | -0.35 0.19 -0.33 | -0.03 -0.04 0.03 | 0.00 0.02 | -0.11 -0.12", "O1 | 0.11 1.47 -0.68 | -0.01 -0.04 0.04 | 0.00 0.02 | -0.91 -0.93", "O2 | -0.22 -0.65 -1.46 | -0.01 0.00 0.01 | 0.00 0.00 | -0.92 -0.92", "O3 | -0.12 0.96 1.95 | 0.00 0.00 0.01 | 0.00 0.00 | -1.35 -1.35", "O4 | -0.71 -1.81 1.00 | -0.01 -0.03 0.02 | 0.00 0.00 | -1.36 -1.36", "O5 | 2.17 -1.22 -0.02 | 0.00 0.03 0.01 | 0.00 0.01 | -1.41 -1.41", "Hf1 | 1.79 0.23 -1.53 | 0.00 0.12 -0.02 | 0.00 0.35 | 2.73 2.44", "Hf2 | -1.85 -0.16 1.61 | 0.00 -0.01 0.00 | 0.00 0.01 | 2.78 2.77", "O6 | -2.57 1.35 0.24 | 0.00 -0.01 0.00 | 0.00 0.00 | -1.39 -1.40", "O7 | 2.55 1.31 0.17 | 0.05 0.01 0.06 | 0.00 0.03 | -1.41 -1.43", "Hf3 | 3.28 -0.19 1.64 | -0.01 0.00 0.00 | 0.00 0.01 | 2.78 2.77", "O8 | 2.60 -1.28 -2.64 | 0.01 0.00 0.00 | 0.00 0.01 | -1.39 -1.40", "O9 | 3.16 1.41 -2.43 | 0.16 -0.03 -0.08 | 0.00 0.06 | -1.39 -1.43", "Hf4 | 3.75 2.89 -0.97 | -0.07 -0.04 -0.02 | 0.00 0.17 | 2.77 2.67", "Hf5 | 1.93 2.44 -4.06 | 0.01 0.00 0.03 | 0.00 0.09 | 2.78 2.73", "Hf6 | 4.21 -0.17 -3.65 | -0.01 -0.01 -0.01 | 0.00 0.03 | 2.77 2.76"]}, "curves_in_HSE06": {"columns": "x | Q in u½Å | the cell's energy in eV above its own minimum, of H_i–N_i(+2) | of H_i–N_i(+1). Brackets mark a point that the curve leaves out, as one charge's electrons are changing their state there or before it, and a dash one that wasn't obtained.", "points": ["-1.79 | -4.64 | 2.598 | (3.020)", "-1.31 | -3.39 | 1.398 | (1.845)", "-0.85 | -2.21 | 0.597 | (1.064)", "-0.41 | -1.06 | 0.138 | (0.619)", "0.00 | 0.00 | 0.000 | (0.481)", "0.25 | 0.65 | 0.052 | 0.367", "0.50 | 1.29 | 0.209 | 0.178", "0.75 | 1.94 | 0.472 | 0.047", "1.00 | 2.59 | 0.842 | 0.000", "1.44 | 3.72 | 1.748 | 0.156", "1.85 | 4.80 | 2.913 | 0.611", "2.28 | 5.90 | 4.409 | 1.406", "2.72 | 7.04 | 6.289 | 2.604"]}, "host_crystal": {"primitive_cell_Å": ["5.1136 0.0000 -0.0068", "0.0000 5.1816 0.0000", "-0.8647 0.0000 5.2237"], "supercell_matrix": [[-1, 2, -1], [1, 2, 1], [2, -1, -1]], "nearest_image_Å": 12.4, "means_over_directions_in_r²SCAN": {"optical_permittivity": 4.55, "static_permittivity": 17.6, "mean_longitudinal_optical_phonon_meV": 83}, "masses_of_one_band_and_valley_in_HSE06": {"electron": {"density_of_states": 1.6, "harmonic_mean": 1.3}, "hole": {"density_of_states": 3.1, "harmonic_mean": 2.7}}}, "notes_on_the_results": {"notes_with_values_in_HSE06_unless_they_name_another_method": ["At the other charge's structure H_i–N_i(+2) has a lower electronic state than the one whose values are given: by 0.10 eV in r²SCAN (net spin 0 μB).", "This H_i–N_i(+1) lies 2.64 eV above the lowest that was found at that charge, and so is metastable. The level between the two charges' lowest states is at 2.39 eV from the valence band's edge.", "H_i–N_i(+1) is never the lowest charge (a negative U), by at least 0.30 eV: +2 and 0 are equal at 2.09 eV from the valence band's edge.", "In r²SCAN an atom ended over 0.25 Å from its start, so the values are for another structure than HSE06's.", "In r²SCAN a curve has a hump between the minima, so the straight line is a poor path, and its barriers, phonon energies and cross-sections may be far off."]}, "run_times": ["HSE06 relaxation and search for lower electronic states in our DFT code, 4 runs (146 atoms): 27 to 49 s each on one H200.", "HSE06 in our DFT code: both charges' relaxations, the points of both curves, and the searches for lower electronic states (146 atoms): 217 s on one H200.", "HSE06 relaxation of the perfect supercell, and band edges in the primitive cell, in our DFT code (144 atoms): 19 s on one H200.", "HSE06 electron–phonon couplings with the band edges in our DFT code (146 atoms): 113 s on one H100.", "DD-r²SCAN in our DFT code: both charges' relaxations, the points of both curves, and the searches for lower electronic states (146 atoms): 280 s on one H200.", "DD-r²SCAN relaxation of the perfect supercell, and band edges in the primitive cell, in our DFT code (144 atoms): 17 s on one H200.", "HISS in our DFT code: both charges' relaxations, the points of both curves, and the searches for lower electronic states (146 atoms): 282 s on one H200.", "HISS relaxation of the perfect supercell, and band edges in the primitive cell, in our DFT code (144 atoms): 49 s on one H200.", "r²SCAN in our DFT code: both charges' relaxations, the points of both curves, and the searches for lower electronic states (146 atoms): 1,399 s on 32 vCPUs (AMD EPYC).", "r²SCAN relaxation of the perfect supercell, and band edges in the primitive cell, in our DFT code (144 atoms): 20 s on 32 vCPUs (AMD EPYC)."]}